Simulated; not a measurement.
{"series": "dissociative adsorption, as the cover of the other sites changes (reaction: Si₂H₆(g) → Si₂H₅* + H*; crystal: Si; face: (001)-2×1; at neighbouring atoms of two dimers in one row (bare Si and bare Si))", "what_changes": "the cover of the other sites", "about": "These values are gathered from the members' own records, and the series may have further members that aren't given here. A pair of members is compared in the methods that have both. The methods disagree on it if two put it in opposite orders, each by more than any stated margin, and it's otherwise too close to tell if one is within that margin. Signs are counted likewise. A percentage is null where the mean size is within the margin. Agreement between methods doesn't show that they're right.", "quantities": [{"quantity": "the adsorption energy, in eV", "methods_and_checks": ["Plane-wave PAW DFT on slabs in the DFT code, with no zero-point terms. A learned potential proposed the structures, r²SCAN+rVV10 converged them, and any other method is a single point on those. This sort of step missed our check against measurements. Against 3 measured activation energies of hydrides' and HCl's sticking on Si(001) and Ge(001), with zero-point terms added and the lowest of our mechanisms for each, r²SCAN+rVV10 was off by 0.33 eV on average (98% of their mean size), and too low in each. On the same structures the error was 0.26 eV (77%) in HSE06-D3(BJ), 0.21 eV (62%) in rev-vdW-DF2, 0.19 eV (57%) in RPBE. An apparent activation energy of sticking is only a rough measure of the saddle's energy from the gas. RPBE has no dispersion term, so can put a state that dispersion binds, as it does a large adsorbed molecule, far too high. The methods' agreement is therefore also counted without it."], "members": [{"member": "H", "r²SCAN+rVV10": -0.42, "HSE06-D3(BJ)": -0.65, "rev-vdW-DF2": -0.47, "RPBE": 0.32}, {"member": "none", "note": "Its own record lists a doubt.", "r²SCAN+rVV10": -0.63, "HSE06-D3(BJ)": -0.83, "rev-vdW-DF2": -0.61, "RPBE": 0.13}], "agreement": {"margin": 0.03, "all methods but RPBE": {"on_each_member's_sign": {"agree": 2, "disagree": 0}, "on_each_pair's_order": {"agree": 1, "disagree": 0}}, "all methods": {"on_each_member's_sign": {"agree": 0, "disagree": 2}, "on_each_pair's_order": {"agree": 1, "disagree": 0}}, "HSE06-D3(BJ) against r²SCAN+rVV10": {"on_each_member's_sign": {"agree": 2, "disagree": 0}, "on_each_pair's_order": {"agree": 1, "disagree": 0}, "mean_difference": -0.215, "mean_absolute_difference_as_percent_of_the_mean_size": 41.0, "mean_absolute_difference_in_changes_between_members_as_percent_of_their_mean_size": 14.3}, "rev-vdW-DF2 against r²SCAN+rVV10": {"on_each_member's_sign": {"agree": 2, "disagree": 0}, "on_each_pair's_order": {"agree": 1, "disagree": 0}, "mean_difference": -0.015, "mean_absolute_difference_as_percent_of_the_mean_size": 6.7, "mean_absolute_difference_in_changes_between_members_as_percent_of_their_mean_size": 33.3}, "RPBE against r²SCAN+rVV10": {"on_each_member's_sign": {"agree": 0, "disagree": 2}, "on_each_pair's_order": {"agree": 1, "disagree": 0}, "mean_difference": 0.75, "mean_absolute_difference_as_percent_of_the_mean_size": 142.9, "mean_absolute_difference_in_changes_between_members_as_percent_of_their_mean_size": 9.5}}}, {"quantity": "the reaction energy, in eV", "methods_and_checks": ["Plane-wave PAW DFT on slabs in the DFT code, with no zero-point terms. A learned potential proposed the structures, r²SCAN+rVV10 converged them, and any other method is a single point on those. This sort of step missed our check against measurements. Against 3 measured activation energies of hydrides' and HCl's sticking on Si(001) and Ge(001), with zero-point terms added and the lowest of our mechanisms for each, r²SCAN+rVV10 was off by 0.33 eV on average (98% of their mean size), and too low in each. On the same structures the error was 0.26 eV (77%) in HSE06-D3(BJ), 0.21 eV (62%) in rev-vdW-DF2, 0.19 eV (57%) in RPBE. An apparent activation energy of sticking is only a rough measure of the saddle's energy from the gas. RPBE has no dispersion term, so can put a state that dispersion binds, as it does a large adsorbed molecule, far too high. The methods' agreement is therefore also counted without it."], "members": [{"member": "H", "r²SCAN+rVV10": -2.61, "HSE06-D3(BJ)": -2.82, "rev-vdW-DF2": -2.6, "RPBE": -1.94}, {"member": "none", "note": "Its own record lists a doubt. In RPBE another of its products lies lower.", "r²SCAN+rVV10": -2.43, "HSE06-D3(BJ)": -2.53, "rev-vdW-DF2": -2.02, "RPBE": -1.33}], "agreement": {"margin": 0.03, "all methods but RPBE": {"on_each_member's_sign": {"agree": 2, "disagree": 0}, "on_each_pair's_order": {"agree": 1, "disagree": 0}}, "all methods": {"on_each_member's_sign": {"agree": 2, "disagree": 0}, "on_each_pair's_order": {"agree": 1, "disagree": 0}}, "HSE06-D3(BJ) against r²SCAN+rVV10": {"on_each_member's_sign": {"agree": 2, "disagree": 0}, "on_each_pair's_order": {"agree": 1, "disagree": 0}, "mean_difference": -0.155, "mean_absolute_difference_as_percent_of_the_mean_size": 6.2, "mean_absolute_difference_in_changes_between_members_as_percent_of_their_mean_size": 61.1}, "rev-vdW-DF2 against r²SCAN+rVV10": {"on_each_member's_sign": {"agree": 2, "disagree": 0}, "on_each_pair's_order": {"agree": 1, "disagree": 0}, "mean_difference": 0.21, "mean_absolute_difference_as_percent_of_the_mean_size": 8.3, "mean_absolute_difference_in_changes_between_members_as_percent_of_their_mean_size": 222.2}, "RPBE against r²SCAN+rVV10": {"on_each_member's_sign": {"agree": 2, "disagree": 0}, "on_each_pair's_order": {"agree": 1, "disagree": 0}, "mean_difference": 0.885, "mean_absolute_difference_as_percent_of_the_mean_size": 35.1, "mean_absolute_difference_in_changes_between_members_as_percent_of_their_mean_size": 238.9}}}]}